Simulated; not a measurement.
{"material": "amorphous SiO₂/largely crystalline HfO₂ with an oxide layer of 75% Ba and 25% B", "family": "dipole layers between amorphous silica and largely crystalline hafnia", "design": {"dopant": "B", "codopant": "Ba", "share": 75}, "added_cations_1e14_per_cm2": {"B": 1.81, "Ba": 5.44}, "method": "Learned potentials made this structure. NEP89 quenched the two films, and PET-MAD relaxed them, and then, with every mass set to 25 u, melted the middle of the stack at 5000 K, held it at 3200 K for 4.5 ps, cooled it to 1400 K in 9 ps and then to 100 K, and relaxed it. r²SCAN at 500 eV (PAW, Γ point, dipole correction) then relaxed it for up to 12 steps, towards 0.12 eV/Å. Atoms tagged 0 stayed where the potentials put them, and those tagged 2 moved as one body. The undoped stacks' and crystalline oxides' values were calculated beforehand in the DFT code, with the same PAW files. A threshold shift is the vacuum step of a blank, which is the same stack with a layer of HfO₂, less this stack's.", "check_against_measurements": "This method missed its check: for six elements, differences between mean shifts were 0.32 V off, where 0.25 was allowed and predicting no change gives 0.44. That supports a large change's direction, and not its size. The other quantities are unchecked. No measured shift was compared for B. No measured shift was compared for Ba.", "limits": "There is no silicon channel, gate metal or fixed charge, and the layer was put at the interface by hand. The potentials have no explicit long-range electrostatics. PET-MAD's energies favour large dipoles more than r²SCAN's do, so it probably exaggerates differences between layers. The slab's free faces can set its gap. The melt's height is fixed by an assumed volume for each oxide, which the added thickness mostly repeats.", "note": "This is one small glass. Its step scatters from glass to glass by 0.6 to 1.2 V, depending on the layer, so only the mean of many is a prediction. A state's shares are as the DFT code divides it among the atoms, and another division would give other shares.", "zero_of_the_shifts": "The blank only adds HfO₂ to HfO₂, which should shift nothing, yet its vacuum step lies 0.26 ± 0.05 V from that of the stack with no layer, for an unknown cause. So the zero of these shifts is unsure by about that much, and those from the blank were mostly more negative than the measured ones.", "threshold_shift_of_all_cells_V": {"mean": -1.201, "standard_error": 0.093, "cells": 127, "mean_from_the_stack_with_no_layer": -0.94}, "r2SCAN": {"vacuum_step_hafnia_less_silica_eV": -1.469, "slab_gap_eV": 4.147, "highest_filled_state_shares": {"Si": 0.02, "O": 0.95, "Hf": 0.0, "Ba": 0.02, "B": 0.0}, "lowest_empty_state_shares": {"Si": 0.0, "O": 0.39, "Hf": 0.6, "Ba": 0.0, "B": 0.0}, "threshold_shift_V": -0.553, "largest_force_left_eV_per_angstrom": 0.091, "dopants": {"B": {"effective_coordination_number": 2.96, "oxygen_bond_angstrom": 1.382, "share_of_its_oxygens_on_Si": 0.0, "share_of_its_oxygens_on_Hf": 0.83}, "Ba": {"effective_coordination_number": 4.98, "oxygen_bond_angstrom": 2.676, "share_of_its_oxygens_on_Si": 0.44, "share_of_its_oxygens_on_Hf": 0.52}}, "Si_O_Si_bridges": 45, "oxygens_on_one_Si": 6, "O_O_bonds": 0}, "structure_from_the_learned_potentials": {"cell_angstrom": [10.5, 10.5, 30.0], "elements": "Si O Si O Si O Si Si O O O Si O Si O O O Si O O O O Si O Si O O O O Si O O O O O O Si Si Si Si Si O O O O O Si O O O O O O O O O Si O O O Si Si O O O Si O Si O O Si Si O O Hf Hf O O Hf O Hf O O O O Hf Hf O Hf O Hf O O Hf O O O O O Hf O Hf O O O O Hf O O O O Hf O O Hf O O Hf Hf O O Hf O Hf Hf O Hf O O O Hf O O O Hf O O O O O O Hf Hf O O Ba Ba O B O O Ba O B Ba Ba O O O O Ba", "tags": "01010000111111011111110110011001001011101000011110000010000101001101001012122112212112211222111221112121111122121111221112221212122122122212122211111111111111111", "positions_angstrom": [[3.743, 9.258, 7.554], [5.357, 3.467, 11.218], [0.996, 9.025, 6.713], [3.227, 1.831, 10.93], [5.669, 6.847, 7.72], [3.729, 0.395, 7.768], [1.188, 6.043, 6.393], [9.689, 3.949, 6.162], [1.475, 9.893, 10.608], [3.434, 6.778, 11.809], [9.438, 3.982, 12.624], [8.73, 1.108, 9.57], [1.308, 7.361, 10.441], [4.741, 7.303, 12.606], [6.398, 7.084, 9.145], [8.648, 4.895, 15.008], [5.025, 0.202, 13.433], [6.319, 4.612, 11.856], [0.046, 4.438, 10.193], [8.813, 10.113, 10.151], [5.24, 8.629, 11.779], [3.023, 2.705, 13.436], [3.985, 4.706, 6.515], [7.361, 9.971, 12.354], [2.307, 1.926, 12.267], [5.349, 4.508, 5.589], [6.988, 3.467, 7.423], [9.03, 2.247, 10.683], [1.614, 0.524, 12.902], [10.188, 5.199, 8.828], [9.614, 4.097, 7.789], [0.934, 2.663, 11.811], [8.946, 6.193, 9.112], [3.477, 3.138, 6.753], [1.102, 5.869, 12.743], [4.702, 2.614, 8.835], [5.716, 10.164, 12.128], [8.454, 3.723, 13.926], [4.751, 2.142, 10.443], [4.295, 1.884, 7.45], [10.083, 3.344, 11.289], [2.595, 9.152, 6.405], [4.532, 5.652, 7.765], [8.241, 4.316, 5.456], [0.747, 9.041, 8.323], [5.729, 5.993, 12.447], [1.847, 6.986, 11.964], [8.168, 7.754, 11.084], [6.944, 3.893, 13.196], [8.18, 1.117, 6.418], [0.695, 7.567, 6.046], [9.844, 1.242, 8.428], [0.072, 10.287, 6.224], [0.232, 5.026, 5.576], [1.715, 8.422, 12.848], [2.716, 5.594, 5.99], [6.854, 4.629, 6.271], [5.634, 1.477, 6.638], [7.288, 1.22, 8.829], [5.556, 0.769, 10.874], [9.772, 1.103, 6.776], [8.537, 9.285, 11.496], [5.046, 8.304, 7.218], [3.22, 8.6, 8.947], [7.379, 5.158, 10.764], [7.692, 6.587, 10.032], [6.85, 6.189, 6.781], [1.71, 8.669, 9.56], [0.929, 5.877, 8.004], [10.278, 2.436, 5.978], [1.045, 9.72, 12.147], [7.044, 1.832, 7.333], [5.148, 0.84, 16.967], [2.97, 3.099, 22.531], [5.403, 1.482, 19.25], [1.722, 6.591, 24.117], [5.825, 4.845, 24.541], [4.881, 4.842, 16.917], [2.891, 1.562, 17.258], [0.575, 4.842, 24.544], [1.722, 3.093, 24.117], [3.853, 8.445, 20.684], [8.22, 3.092, 22.531], [6.878, 1.288, 20.59], [5.019, 8.829, 17.135], [9.633, 8.341, 23.013], [6.972, 3.094, 24.118], [6.544, 3.09, 18.801], [2.684, 3.088, 20.421], [0.577, 8.342, 24.537], [4.384, 8.345, 23.013], [5.499, 10.095, 22.728], [4.125, 4.753, 20.845], [5.33, 4.788, 19.044], [1.322, 7.267, 19.297], [0.577, 1.344, 24.54], [8.219, 6.596, 22.53], [9.329, 1.283, 20.967], [9.326, 8.397, 20.846], [5.299, 8.056, 19.11], [3.018, 4.847, 24.489], [8.068, 6.541, 20.34], [0.248, 6.59, 22.728], [4.013, 3.024, 18.873], [3.993, 6.488, 18.948], [1.495, 2.386, 18.441], [7.942, 10.008, 20.455], [9.326, 2.825, 18.873], [0.25, 3.094, 22.727], [2.968, 10.093, 22.529], [4.154, 1.353, 20.917], [9.634, 4.841, 23.014], [6.483, 6.537, 18.6], [9.274, 4.868, 20.853], [0.01, 1.251, 19.372], [3.288, 3.22, 16.195], [8.269, 1.347, 24.489], [1.72, 10.092, 24.114], [2.7, 10.271, 20.46], [1.524, 1.454, 20.828], [6.2, 10.076, 18.671], [9.634, 1.344, 23.013], [5.826, 1.343, 24.542], [6.97, 6.594, 24.116], [8.032, 3.174, 20.362], [3.019, 8.344, 24.488], [2.656, 6.419, 20.417], [3.018, 1.345, 24.482], [3.606, 0.257, 18.76], [8.266, 4.845, 24.486], [4.384, 4.845, 23.014], [1.61, 4.711, 20.229], [8.269, 8.344, 24.489], [8.218, 10.095, 22.532], [10.327, 8.445, 18.627], [5.498, 3.094, 22.729], [2.969, 6.594, 22.53], [5.827, 8.346, 24.54], [9.095, 6.824, 18.666], [0.246, 10.092, 22.727], [0.127, 8.564, 16.736], [4.386, 1.344, 23.012], [6.972, 10.094, 24.118], [5.498, 6.596, 22.726], [1.109, 9.95, 19.325], [9.98, 0.165, 15.165], [6.583, 6.361, 15.635], [8.645, 2.249, 14.527], [5.438, 10.09, 17.452], [6.808, 4.89, 20.487], [6.757, 8.301, 20.506], [5.332, 2.234, 14.602], [4.629, 7.496, 14.19], [3.562, 4.568, 16.542], [1.204, 4.204, 14.399], [0.196, 4.908, 18.075], [1.87, 0.482, 16.093], [9.919, 9.505, 12.402], [9.102, 10.245, 18.799], [2.551, 5.459, 16.421], [2.664, 8.271, 15.706]]}, "structure_after_r2SCAN": {"cell_angstrom": [10.5, 10.5, 30.0], "elements": "Si O Si O Si O Si Si O O O Si O Si O O O Si O O O O Si O Si O O O O Si O O O O O O Si Si Si Si Si O O O O O Si O O O O O O O O O Si O O O Si Si O O O Si O Si O O Si Si O O Hf Hf O O Hf O Hf O O O O Hf Hf O Hf O Hf O O Hf O O O O O Hf O Hf O O O O Hf O O O O Hf O O Hf O O Hf Hf O O Hf O Hf Hf O Hf O O O Hf O O O Hf O O O O O O Hf Hf O O Ba Ba O B O O Ba O B Ba Ba O O O O Ba", "tags": "01010000111111011111110110011001001011101000011110000010000101001101001012122112212112211222111221112121111122121111221112221212122122122212122211111111111111111", "positions_angstrom": [[3.743, 9.258, 7.554], [5.183, 3.636, 11.197], [0.996, 9.025, 6.713], [3.11, 1.948, 10.877], [5.669, 6.847, 7.72], [3.729, 0.395, 7.768], [1.188, 6.043, 6.393], [9.689, 3.949, 6.162], [1.487, 9.921, 10.576], [3.353, 6.85, 11.791], [9.25, 4.088, 12.583], [8.721, 1.118, 9.56], [1.248, 7.388, 10.421], [4.616, 7.441, 12.615], [6.398, 7.084, 9.145], [8.427, 5.202, 14.941], [5.227, 0.385, 13.617], [6.172, 4.771, 11.815], [0.015, 4.438, 10.2], [8.784, 10.109, 10.102], [5.081, 8.834, 11.878], [2.912, 2.824, 13.374], [3.985, 4.706, 6.515], [7.353, 9.997, 12.331], [2.207, 2.012, 12.229], [5.349, 4.508, 5.589], [6.988, 3.467, 7.423], [8.96, 2.258, 10.684], [1.62, 0.569, 12.836], [10.188, 5.199, 8.828], [9.614, 4.097, 7.789], [0.768, 2.695, 11.887], [8.946, 6.193, 9.112], [3.477, 3.138, 6.753], [0.988, 5.927, 12.72], [4.702, 2.614, 8.835], [5.704, 10.316, 12.234], [8.243, 3.982, 13.909], [4.663, 2.252, 10.464], [4.295, 1.884, 7.45], [9.953, 3.4, 11.3], [2.595, 9.152, 6.405], [4.532, 5.652, 7.765], [8.241, 4.316, 5.456], [0.747, 9.041, 8.323], [5.669, 6.202, 12.366], [1.764, 7.022, 11.949], [8.153, 7.762, 11.08], [6.754, 4.068, 13.172], [8.18, 1.117, 6.418], [0.695, 7.567, 6.046], [9.844, 1.242, 8.428], [0.072, 10.287, 6.224], [0.232, 5.026, 5.576], [1.644, 8.466, 12.825], [2.716, 5.594, 5.99], [6.854, 4.629, 6.271], [5.634, 1.477, 6.638], [7.288, 1.22, 8.829], [5.485, 0.928, 10.996], [9.772, 1.103, 6.776], [8.508, 9.3, 11.449], [5.046, 8.304, 7.218], [3.22, 8.6, 8.947], [7.312, 5.186, 10.749], [7.69, 6.594, 10.022], [6.85, 6.189, 6.781], [1.71, 8.679, 9.554], [0.929, 5.877, 8.004], [10.278, 2.436, 5.978], [1.025, 9.773, 12.104], [7.044, 1.832, 7.333], [4.528, 1.249, 16.859], [2.161, 3.538, 22.322], [4.695, 1.921, 19.088], [0.912, 7.029, 23.908], [5.016, 5.284, 24.332], [4.352, 5.263, 16.771], [2.261, 1.907, 17.047], [-0.234, 5.28, 24.334], [0.913, 3.532, 23.908], [3.089, 8.873, 20.506], [7.411, 3.531, 22.322], [6.131, 1.727, 20.434], [4.392, 9.251, 16.997], [8.824, 8.78, 22.804], [6.163, 3.532, 23.909], [5.847, 3.521, 18.626], [1.93, 3.521, 20.201], [-0.232, 8.78, 24.328], [3.575, 8.784, 22.804], [4.69, 10.533, 22.518], [3.35, 5.191, 20.654], [4.608, 5.218, 18.894], [0.581, 7.703, 19.116], [-0.232, 1.782, 24.331], [7.41, 7.035, 22.322], [8.586, 1.691, 20.728], [8.565, 8.826, 20.618], [4.568, 8.496, 18.981], [2.209, 5.285, 24.28], [7.324, 6.978, 20.129], [-0.562, 7.028, 22.518], [3.31, 3.46, 18.701], [3.268, 6.926, 18.748], [0.796, 2.754, 18.135], [7.206, 10.447, 20.227], [8.627, 3.296, 18.685], [-0.559, 3.532, 22.518], [2.159, 10.531, 22.32], [3.379, 1.788, 20.712], [8.825, 5.28, 22.805], [5.772, 6.981, 18.486], [8.518, 5.316, 20.656], [-0.727, 1.682, 19.111], [2.868, 3.55, 16.041], [7.46, 1.785, 24.28], [0.912, 10.53, 23.905], [1.942, 10.7, 20.246], [0.76, 1.894, 20.571], [5.548, 10.494, 18.556], [8.826, 1.782, 22.804], [5.017, 1.782, 24.334], [6.161, 7.033, 23.907], [7.313, 3.612, 20.162], [2.21, 8.782, 24.279], [1.906, 6.833, 20.204], [2.209, 1.784, 24.273], [2.92, 0.63, 18.577], [7.457, 5.283, 24.277], [3.575, 5.283, 22.805], [0.87, 5.133, 19.925], [7.46, 8.783, 24.28], [7.409, 10.534, 22.323], [9.606, 8.85, 18.405], [4.689, 3.532, 22.52], [2.16, 7.032, 22.322], [5.018, 8.785, 24.331], [8.351, 7.232, 18.418], [-0.564, 10.531, 22.518], [-0.514, 8.831, 16.526], [3.577, 1.782, 22.802], [6.163, 10.532, 23.909], [4.689, 7.034, 22.517], [0.382, 10.37, 19.088], [9.473, 0.291, 14.867], [6.339, 6.728, 15.728], [8.436, 2.553, 14.595], [4.814, 10.499, 17.329], [6.056, 5.314, 20.326], [6.003, 8.734, 20.373], [5.094, 2.569, 14.63], [4.431, 7.578, 14.199], [3.068, 4.904, 16.374], [0.923, 4.183, 14.33], [-0.514, 5.314, 17.714], [1.27, 0.872, 15.842], [9.895, 9.562, 12.332], [8.385, 10.654, 18.554], [2.016, 5.748, 16.239], [2.236, 8.357, 15.595]]}, "run_times": ["melt and quench of 2 cells with the learned potential PET-MAD, 64 runs (161 atoms): 2,412 to 5,776 s each on 4 vCPUs (AMD EPYC, Intel Xeon).", "r²SCAN relaxation, 127 runs (161 atoms): 145 to 1,361 s each on 16 vCPUs (AMD EPYC, Intel Xeon).", "HSE06 single point, 4 runs (161 atoms): 415 to 1,049 s each on 16 vCPUs (AMD EPYC, Intel Xeon)."]}